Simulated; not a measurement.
{"material": "amorphous Al₆₅Si₁₉La₁₆ oxide", "nominal_atomic_percent": {"Al": 25.05, "La": 6.17, "O": 61.46, "Si": 7.32}, "how_its_cells_were_made": "The learned potential PET-MAD-S 1.6 cooled 6 melts of about 97 atoms (starting temperature 3100 to 4000 K) at 69 to 88 K/ps, with its pressure corrected to DFT's, to 45% of their starting temperature, and then to 300 K in a few ps. VASP, in r²SCAN+rVV10 without spin, then relaxed each glass's atoms and volume at 0 K. Springs kept the hot anions from pairing. So fast a quench leaves more disorder than a real glass has, and the composition may really crystallise or unmix.", "cell": "Number 6 of 6. One cell's values scatter about the glass's.", "atoms_in_the_cell": {"Al": 24, "La": 6, "O": 61, "Si": 8}, "structure": {"method": "A learned potential's quench, last relaxed in r²SCAN+rVV10 by our DFT code.", "cubic_cell_side_angstrom": 10.548, "positions_angstrom": {"Al": [[2.52, 10.11, 4.63], [3.93, 5.78, 9.06], [2.02, 8.06, 8.65], [5.1, 10.26, 3.22], [7.0, 5.41, 8.05], [1.33, 0.39, 7.37], [10.21, 9.96, 4.84], [2.73, 5.14, 3.68], [2.81, 6.66, 0.87], [6.8, 7.43, 4.35], [5.77, 2.97, 7.07], [3.09, 2.73, 9.13], [3.98, 0.26, 8.32], [0.91, 1.54, 0.65], [9.12, 1.44, 7.18], [4.52, 7.55, 2.86], [7.38, 1.03, 5.14], [2.35, 5.56, 6.94], [5.21, 1.12, 0.31], [10.39, 3.71, 2.94], [8.54, 5.37, 0.87], [4.16, 3.66, 1.42], [0.24, 7.32, 0.44], [4.85, 6.19, 5.91]], "La": [[8.26, 1.3, 1.7], [6.38, 8.51, 9.91], [0.15, 4.49, 9.1], [10.05, 6.58, 4.11], [6.93, 4.23, 4.14], [9.25, 7.47, 7.61]], "O": [[10.07, 3.23, 4.61], [7.5, 2.02, 3.73], [9.47, 6.31, 10.27], [3.57, 3.53, 3.14], [3.2, 5.5, 5.33], [1.09, 4.85, 3.32], [3.76, 9.1, 5.28], [1.49, 2.77, 10.11], [4.67, 2.07, 8.13], [1.81, 8.25, 1.09], [4.92, 2.82, 5.34], [6.82, 1.69, 10.32], [6.68, 3.67, 8.56], [5.22, 9.9, 7.42], [4.67, 10.34, 9.91], [9.44, 10.22, 3.19], [5.82, 8.61, 3.34], [3.61, 0.89, 4.02], [9.92, 7.87, 1.88], [8.78, 5.21, 7.84], [2.89, 4.42, 8.42], [2.47, 1.34, 8.24], [5.38, 6.25, 4.06], [5.93, 7.85, 5.89], [2.07, 0.41, 1.29], [8.22, 8.07, 3.6], [0.2, 2.17, 6.89], [3.71, 9.26, 2.5], [2.17, 2.74, 5.17], [10.18, 8.34, 5.53], [3.92, 6.49, 7.4], [9.03, 4.78, 2.49], [4.85, 7.16, 1.16], [4.05, 2.45, 0.19], [5.94, 4.87, 6.59], [1.24, 6.72, 7.79], [10.17, 0.39, 0.11], [8.89, 2.16, 8.75], [5.99, 10.46, 4.96], [7.07, 7.18, 8.18], [0.89, 4.64, 6.44], [0.38, 8.55, 9.54], [5.77, 4.35, 1.69], [8.91, 0.33, 5.74], [10.27, 0.01, 8.0], [8.38, 3.79, 0.07], [5.63, 0.81, 1.98], [1.27, 5.9, 0.39], [7.94, 6.09, 4.97], [1.19, 0.09, 5.63], [3.04, 6.55, 2.73], [7.31, 2.11, 6.53], [3.2, 7.27, 9.7], [8.47, 9.29, 9.19], [7.81, 9.51, 1.28], [2.47, 9.56, 7.91], [7.13, 6.35, 1.0], [10.5, 2.37, 1.87], [1.4, 9.47, 3.44], [5.63, 5.7, 9.6], [3.77, 5.1, 0.48]], "Si": [[7.65, 2.83, 9.52], [5.63, 5.73, 0.74], [2.17, 9.53, 1.98], [3.61, 2.46, 4.48], [5.22, 9.32, 5.95], [0.68, 3.2, 5.73], [8.8, 8.93, 2.39], [9.92, 9.9, 9.46]]}}, "density": {"method": "The volume that VASP's r²SCAN+rVV10 gave after the learned potential's quench.", "known_error": "It was 4% from the measured density (root mean square) in 45 oxide glasses and dense films.", "g_per_cm3": 3.79}, "thermal_conductivity": {"method": "Calculated by the harmonic theory of Allen and Feldman, in r²SCAN+rVV10 without spin, by our plane-wave PAW DFT code. That relaxed the cell's atoms again at its volume, to 0.003 eV/Å, and found its force constants by perturbation theory, at 500 eV and Γ. They were interpolated to 4×4×4 wavevectors, with the long-ranged forces of the Born charges. A mode's diffusivity sums its couplings to the others by the heat flux, and we gave that sum's delta function a Gaussian's standard deviation of 1.4 meV, which is four spacings of the lower half of the modes. The modes have Bose–Einstein statistics, and the structure is frozen at every temperature. Anharmonicity, the long free paths of sound waves, any electrons' heat and a film's interfaces are left out.", "known_error": "It usually reads low, and it failed its check on films. For about 55 bulk oxide glasses at room temperature, it gave a median 0.8 of the measured value, and 0.65 to 1.1 for eight in ten. About a quarter of those were measured as diffusivities, which we multiplied by our own heat capacities. For 19 oxide and nitride films the median was 0.8 too, but that range was 0.5 to 1.6, and it predicted the changes between one laboratory's films no better than assuming none. In–Zn and In–Ga–Zn oxides read 0.45 to 0.75, and no oxide of Hf or Zr could be checked. Other temperatures are nearly unchecked, and the cold values can be much lower still, as Si₃N₄'s was at 100 K.", "at_300_k_w_per_m_k": 1.06, "along_x_y_and_z_at_300_k_w_per_m_k": [1.05, 1.01, 1.12], "by_temperature_w_per_m_k": {"100 K": 0.433, "150 K": 0.666, "200 K": 0.841, "250 K": 0.969, "300 K": 1.06, "400 K": 1.18, "500 K": 1.25, "600 K": 1.29}}, "dielectric_response": {"method": "Perturbation theory in r²SCAN+rVV10 by our DFT code, on a shifted 2×2×2 mesh, with the ions' part from the harmonic modes at Γ. One soft mode can dominate that part in a cell.", "known_error": "These weren't themselves checked against measurements. In 356 oxide cells both constants were a median 2% above those of a method in VASP, whose static constant erred by about 25% against measured oxides. That one was 1.6 to 1.8 times too high for five of nine films with much La or Zr, and only 0.4 to 0.6 of the four highest measured constants, those of Nb₂O₅, SrTa₂O₆, LaLuO₃ and a bismuth borate.", "electronic_dielectric_constant": 3.0, "static_dielectric_constant": 10.5, "mean_born_charges_e": {"Al": 2.8, "La": 3.91, "O": -1.91, "Si": 3.21}}, "run_times": ["r²SCAN+rVV10 relaxation, perturbation theory with a field and Allen–Feldman sums in our DFT code (99 atoms): 437 s on 16 vCPUs (AMD EPYC)."]}